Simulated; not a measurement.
{"formula": "ZnFe3O(PO4)3", "space_group": "P2_1/m", "property": "band gap", "method": {"name": "HSE06, without phonons or spin–orbit coupling", "program": "dft", "known_error": "In our tests on 44 magnetic insulators of 3d metals, HSE06 missed the measured gap, mostly an edge of absorption, by 0.7 eV on average, and was usually too wide."}, "notes": ["The least direct gap is taken within one spin.", "HSE06's band edges were sought on its k-mesh, at points where the ground state's bands lie at or near their edges, and where its own levels pointed to a narrower gap. So a place that symmetry doesn't fix is usually taken from those bands, and is only rough.", "Excitations within a partly filled d shell can absorb light far below this gap.", "Coordinates of k are in the reciprocal axes of the conventional cell.", "The remaining notes are on the crystal's structure and ground state.", "r²SCAN+U can choose the wrong magnetic order, or give one to a crystal that really has none."], "values": {"band_gap_eV": 3.27, "gap_type": "between opposite spins", "valence_top_at": "zone-boundary point k = (0.5, 0, −0.5)", "conduction_bottom_at": "zone-boundary point k = (0, 0, 0.5)", "least_direct_gap_eV": 3.51, "least_direct_gap_at": "near k = (0.04, 0.46, 0.43)", "sizes_of_the_largest_moments_within_atomic_spheres_μB": {"Fe": 4.07, "O": 0.12}}, "structure": {"cell": {"a": 7.602, "b": 6.325, "c": 9.855, "beta": 102.44}, "sites": [["Zn", "2e", 0.3729, 0.25, 0.7983], ["Fe", "2a", 0, 0, 0], ["Fe", "2e", 0.3465, 0.25, 0.2223], ["Fe", "2e", 0.7875, 0.25, 0.4149], ["P", "2e", 0.2198, 0.25, 0.5105], ["P", "2e", 0.6741, 0.25, 0.0906], ["P", "2e", 0.7361, 0.25, 0.7461], ["O", "2e", 0.0338, 0.25, 0.4133], ["O", "2e", 0.1236, 0.25, 0.1033], ["O", "2e", 0.3607, 0.25, 0.4223], ["O", "2e", 0.4905, 0.25, -0.0082], ["O", "2e", 0.6172, 0.25, 0.235], ["O", "2e", 0.7865, 0.25, 0.6051], ["O", "2e", 0.9123, 0.25, 0.8604], ["O", "4f", 0.2139, 0.5491, 0.9133], ["O", "4f", 0.247, 0.0634, 0.6153], ["O", "4f", 0.3809, 0.5608, 0.2333]], "relaxed_in": "r²SCAN+U (U = 2.5 eV on Fe)", "starting_structure": "a calculated one from the Materials Project"}, "ground_state": {"method": "r²SCAN+U", "program": "dft", "energy_above_hull_meV_per_atom": 40, "band_gap_eV": 2.28, "magnetic_order": "ferrimagnetic"}, "notes_on_the_results": {"notes": ["The valence top is in the majority spin, and the conduction bottom in the other."]}, "run_times": {"this_property": ["HSE06 single point with band energies (40 atoms, 18 k-points, bands at 7 k-points, spin-polarised): 3.1 min on 16 vCPUs (Intel Xeon)."]}}